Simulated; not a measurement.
{"formula": "Cs2MnF5", "space_group": "P4/mmm", "property": "phonon spectrum", "method": {"name": "harmonic phonons by finite displacements in r²SCAN+U", "program": "The DFT code for the forces and phonopy 4.13 for the interpolation, with our own scripts for the force constants and sums", "known_error": "In our tests of r²SCAN on magnetic insulators, mostly with a U, the highest optical frequency at Γ, without any longitudinal shift, was typically 1% from the measured one and at worst 35% (17 crystals), and the entropy, which lacks the spins' part, up to 22% too low (4)."}, "notes": ["The force constants are from frozen waves at 7 distinct wavevectors, on a superlattice that is at least 15 Å across.", "The LO–TO splitting is from Born charges and ε∞ found by perturbation theory with PBEsol+U, on the crystal as relaxed in PBEsol+U, with a U of 3.9 eV on Mn, so the longitudinal modes and the highest frequency are less sure than the rest.", "The optical frequencies at Γ are without the shift of the longitudinal modes.", "The sums over the modes are given whether or not the crystal survives to each temperature, and leave out anharmonicity, thermal expansion and the spins' part.", "An instability between the calculated wavevectors could be missed, as could a weak one to a uniform strain.", "The Debye temperature is that of a Debye spectrum with the same mean frequency, and can lie far from the usual one, which rests on the sound waves.", "The dispersion's lines are in the reciprocal axes of the conventional cell, and run from Γ up to the wave that doubles the primitive cell. A point with * is interpolated, which is least sure for the lowest branches, and can make a real mode imaginary. At ζ = 0 the longitudinal modes have their shift for that direction.", "The remaining notes are on the crystal's structure and ground state.", "In our tests on five chlorides and bromides, the gap in r²SCAN with a U was up to 1.5 eV too narrow. We have tested no fluoride, whose gap may be several eV too narrow.", "r²SCAN+U can choose the wrong magnetic order, or give one to a crystal that really has none."], "values": {"has_imaginary_modes": false, "highest_frequency_cm-1": 600, "optical_frequencies_at_gamma_cm-1": [54, 54, 54, 95, 98, 98, 110, 170, 170, 176, 180, 180, 245, 276, 276, 300, 351, 356, 514, 555, 555], "highest_longitudinal_frequency_at_gamma_cm-1": 595, "frequencies_at_zone_boundary_cm-1": {"M": [14, 53, 53, 58, 66, 80, 94, 94, 98, 112, 165, 165, 181, 184, 184, 247, 276, 292, 292, 351, 382, 511, 578, 578], "X": [29, 34, 39, 42, 53, 89, 90, 98, 103, 111, 168, 168, 178, 180, 184, 246, 275, 292, 296, 351, 364, 512, 549, 600], "A": [30, 50, 63, 63, 65, 67, 94, 94, 112, 112, 115, 159, 181, 245, 245, 269, 269, 280, 318, 351, 378, 522, 553, 553], "Z": [33, 33, 70, 70, 72, 88, 90, 90, 102, 102, 104, 171, 184, 226, 226, 272, 272, 278, 345, 353, 358, 523, 554, 554], "R": [39, 40, 65, 67, 70, 80, 89, 95, 101, 110, 113, 164, 182, 227, 245, 270, 271, 279, 330, 353, 363, 522, 547, 564]}, "dispersion_cm-1": {"(ζ, 0, 0)": {"ζ = 0": [0, 0, 0, 54, 54, 55, 95, 98, 110, 133, 170, 170, 176, 179, 180, 245, 276, 286, 300, 351, 356, 514, 555, 595], "ζ = 1/8*": [8, 12, 20, 52, 54, 57, 94, 98, 110, 130, 170, 170, 176, 180, 180, 245, 276, 286, 299, 351, 357, 513, 554, 596], "ζ = 1/4*": [16, 23, 34, 48, 54, 65, 92, 98, 110, 123, 169, 169, 177, 180, 182, 245, 276, 288, 299, 351, 360, 513, 552, 598], "ζ = 3/8*": [24, 31, 41, 43, 53, 79, 90, 98, 111, 112, 168, 168, 178, 180, 183, 245, 275, 291, 297, 351, 363, 513, 550, 599], "ζ = 1/2": [29, 34, 39, 42, 53, 89, 90, 98, 103, 111, 168, 168, 178, 180, 184, 246, 275, 292, 296, 351, 364, 512, 549, 600]}, "(ζ, ζ, 0)": {"ζ = 0": [0, 0, 0, 54, 54, 55, 95, 98, 110, 133, 170, 170, 176, 179, 180, 245, 276, 286, 300, 351, 356, 514, 555, 595], "ζ = 1/8*": [17, 17, 25, 53, 54, 58, 93, 97, 110, 129, 169, 169, 177, 180, 180, 245, 276, 287, 299, 351, 360, 513, 557, 592], "ζ = 1/4*": [26, 33, 45, 53, 54, 67, 89, 94, 111, 120, 168, 168, 179, 182, 182, 246, 276, 289, 297, 351, 369, 512, 565, 586], "ζ = 3/8*": [20, 47, 53, 55, 62, 81, 83, 93, 108, 112, 166, 166, 180, 183, 184, 246, 276, 291, 293, 351, 378, 512, 574, 580], "ζ = 1/2": [14, 53, 53, 58, 66, 80, 94, 94, 98, 112, 165, 165, 181, 184, 184, 247, 276, 292, 292, 351, 382, 511, 578, 578]}, "(0, 0, ζ)": {"ζ = 0": [0, 0, 0, 54, 54, 54, 98, 98, 110, 117, 170, 170, 176, 179, 179, 276, 276, 300, 303, 356, 395, 514, 555, 555], "ζ = 1/8*": [16, 16, 39, 55, 55, 57, 95, 95, 109, 127, 153, 153, 177, 195, 195, 275, 275, 296, 306, 356, 393, 516, 555, 555], "ζ = 1/4*": [29, 29, 59, 59, 64, 67, 89, 89, 107, 132, 132, 147, 180, 211, 211, 274, 274, 288, 316, 355, 384, 521, 555, 555], "ζ = 3/8*": [33, 33, 68, 68, 70, 83, 85, 85, 105, 114, 114, 164, 183, 222, 222, 273, 273, 281, 332, 354, 371, 523, 554, 554], "ζ = 1/2": [33, 33, 70, 70, 72, 88, 90, 90, 102, 102, 104, 171, 184, 226, 226, 272, 272, 278, 345, 353, 358, 523, 554, 554]}}, "density_of_states": {"bin_width_cm-1": 40, "percent_of_modes": [7, 17, 17, 6, 9, 6, 10, 7, 5, 4, 0, 0, 2, 6, 4]}, "mean_frequency_cm-1": 214, "mean_frequency_by_element_cm-1": {"Cs": 60, "Mn": 300, "F": 258}, "debye_temperature_of_the_mean_frequency_K": 410, "widest_gap_cm-1": 116, "branch_groups": [{"branches": 21, "range_cm-1": [0, 395], "kinetic_energy_percent": {"F": 62, "Cs": 29}}, {"branches": 1, "range_cm-1": [511, 523], "kinetic_energy_percent": {"F": 100}}, {"branches": 2, "range_cm-1": [547, 600], "kinetic_energy_percent": {"F": 54, "Mn": 45}}], "zero_point_energy_meV_per_atom": 39.8, "vibrational_free_energy_meV_per_atom": {"50 K": 39, "100 K": 34, "200 K": 13, "298 K": -17, "600 K": -150, "1000 K": -385}, "vibrational_entropy_J_per_K_mol_atoms": {"50 K": 5.8, "100 K": 13.4, "200 K": 25.3, "298 K": 33.7, "600 K": 50.0, "1000 K": 62.4}, "isochoric_heat_capacity_J_per_K_mol_atoms": {"50 K": 8.2, "100 K": 14.1, "200 K": 19.8, "298 K": 22.1, "600 K": 24.1, "1000 K": 24.6}, "isochoric_specific_heat_at_298_K_J_per_g_K": 0.426, "mean_on_site_force_constant_N_per_m": {"Cs": 34, "Mn": 413, "F": 98}, "rms_displacement_along_one_axis_at_298_K_Å": {"Cs": 0.161, "Mn": 0.108, "F": 0.147}, "rms_displacement_along_one_axis_at_0_K_Å": {"Cs": 0.05, "Mn": 0.044, "F": 0.071}, "rms_displacement_by_axis_at_298_K_Å": {"Cs": {"c": 0.131, "perpendicular to c": 0.174}, "Mn": {"c": 0.092, "perpendicular to c": 0.116}, "F": {"c": 0.141, "perpendicular to c": 0.15}}}, "structure": {"cell": {"a": 6.382, "c": 4.268}, "sites": [["Cs", "2e", 0, 0.5, 0.5], ["Mn", "1a", 0, 0, 0], ["F", "1b", 0, 0, 0.5], ["F", "4j", 0.2068, 0.2068, 0]], "relaxed_in": "r²SCAN+U (U = 1.7 eV on Mn)", "starting_structure": "a calculated one from the Materials Project"}, "ground_state": {"method": "r²SCAN+U", "program": "dft", "energy_above_hull_meV_per_atom": 0, "magnetic_order": "antiferromagnetic"}, "notes_on_the_results": {"notes": ["The zone's boundary is listed only where a wave doubles the cell. The softest mode there has 92% of its kinetic energy on Cs, and moves the atoms mostly perpendicular to c. Cs moves furthest.", "The forces are those of its calculated antiferromagnetic order at 0 K.", "The remaining notes are on the crystal's structure and ground state.", "An estimate puts this formula's other structure higher. It rests on a stored DFT result in the DFT code's r²SCAN+U+rVV10, shifted by a fit to the scale of the DFT code's r²SCAN+U. Only the shift depends on a structure that a learned potential relaxed."]}, "run_times": {"this_property": ["r²SCAN+U single point (16 atoms, 4×4×4 k-mesh, spin-polarised): 28 s on 4 vCPUs (AMD EPYC).", "r²SCAN+U single point, 34 runs (spin-polarised): from 15 s (16 atoms, 4×4×4 k-mesh) to 54 s (32 atoms, 32 k-points) on 16 vCPUs (AMD EPYC), summing to 17 min.", "PBEsol+U single point, 5 runs (16 atoms, spin-polarised): from 8 s (3×3×3 k-mesh, light settings) to 17 s (5×5×5 k-mesh) on 4 vCPUs (AMD EPYC), summing to 53 s.", "PBEsol+U search for the lowest filling of the orbitals, 2 runs (16 atoms, 2×2×2 k-mesh, spin-polarised, light settings): 6 s each on 4 vCPUs (AMD EPYC).", "PBEsol+U relaxation (16 atoms, 3×3×3 k-mesh, spin-polarised, 6 steps): 21 s on 4 vCPUs (AMD EPYC).", "PBEsol+U single point with band energies, 2 runs (16 atoms, 5×5×5 k-mesh, spin-polarised): 10 s (bands at 29 k-points) and 12 s (bands at 38 k-points) on 16 vCPUs (AMD EPYC).", "PBEsol+U DFPT permittivity and Born charges with their ground state (16 atoms, 45 k-points, 96-point k-mesh for the field's response in a reduced basis, spin-polarised): 2.7 min on 16 vCPUs (AMD EPYC).", "phonopy, phonon spectrum and thermal properties from given force constants (8 atoms): 2 s on 4 vCPUs (AMD EPYC).", "phonopy, phonon density of states from given force constants (8 atoms): 1 s on 4 vCPUs (AMD EPYC).", "phonopy, phonon dispersion from given force constants (8 atoms): 2 s on 4 vCPUs (AMD EPYC).", "Together these used 5.5 vCPU-hours."]}}